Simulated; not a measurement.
{"formula": "KNaGa2Br8", "space_group": "R-3", "property": "electric field gradients and quadrupole couplings", "method": {"name": "r²SCAN+rVV10", "program": "dft", "known_error": "In our tests on 74 crystals, 83 quadrupole couplings of various elements lay typically 10% from the measured ones, and within 25% four times in five, though small ones can be far off."}, "notes": ["The gradients are for atoms at rest. Vzz is the tensor's principal value of largest size. A coupling is the size of eQVzz/h, for the isotope's tabulated quadrupole moment Q (Stone, IAEA, INDC(NDS)-0833, 2021). A site's number counts its element's sites in the structure's order.", "The remaining notes are on the crystal's structure and ground state.", "The gap of a halide in r²SCAN+rVV10 is typically 25 to 35% too narrow, by our tests."], "structure": {"cell": {"a": 6.733, "c": 28.533}, "sites": [["K", "3a", 0, 0, 0], ["Na", "3b", 0, 0, 0.5], ["Ga", "6c", 0, 0, 0.2527], ["Br", "6c", 0, 0, 0.3342], ["Br", "18f", 0.0103, 0.3615, 0.5605]], "relaxed_in": "r²SCAN+rVV10", "starting_structure": "a calculated one from the Alexandria database"}, "values": {"sites": {"K": {"Vzz_1e21_V_per_m2": -0.29, "asymmetry": 0.0, "isotope": "39K", "quadrupole_coupling_size_MHz": 0.424, "highest_NQR_line_MHz": 0.212}, "Na": {"Vzz_1e21_V_per_m2": -0.086, "asymmetry": 0.0, "isotope": "23Na", "quadrupole_coupling_size_MHz": 0.216, "highest_NQR_line_MHz": 0.108}, "Ga": {"Vzz_1e21_V_per_m2": -0.65, "asymmetry": 0.0, "isotope": "69Ga", "quadrupole_coupling_size_MHz": 2.68, "highest_NQR_line_MHz": 1.34}, "Br1": {"Vzz_1e21_V_per_m2": 37.4, "asymmetry": 0.0, "Vzz_axis": "along c (towards a neighbouring Ga)", "isotope": "79Br", "quadrupole_coupling_size_MHz": 279, "highest_NQR_line_MHz": 139}, "Br2": {"Vzz_1e21_V_per_m2": 36.9, "asymmetry": 0.23, "Vzz_axis": "towards a neighbouring Ga", "isotope": "79Br", "quadrupole_coupling_size_MHz": 275, "highest_NQR_line_MHz": 139}}}, "ground_state": {"method": "r²SCAN+rVV10", "program": "dft", "energy_above_hull_meV_per_atom": 7, "magnetic_order": "none"}, "notes_on_the_results": {"notes": ["By Löwdin's projections, Br1's p orbital along the axis of Vzz holds 1.56 electrons, and the two across it 1.91 each on average; Br2's p orbital along the axis of Vzz holds 1.57 electrons, and the two across it 1.91 each on average. These counts move charge from anions to cations, so they compare only between sites with like neighbours, and to about 0.03 electron. In our tests such counts followed large changes of a gradient, but not always those of about 10%."]}, "run_times": {"this_property": ["r²SCAN+rVV10 single point with electric field gradients (12 atoms, 108 k-points): 22 s on 4 vCPUs (Intel Xeon).", "r²SCAN+rVV10 single point (12 atoms, 108 k-points): 24 s on 4 vCPUs (Intel Xeon).", "Together these used 3.1 vCPU-minutes."]}}